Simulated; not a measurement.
{"formula": "Ga4SnS7", "space_group": "Pc", "property": "point defect", "of": {"defect": "Ga on Sn's site"}, "method": {"name": "r²SCAN supercell at one k-point, searched from several starting structures in PBEsol, corrected for its size, and set against HSE06's band edges", "program": "VASP 6.6.1, with our DFT code for the band edges and the permittivity, and pydefect 0.10.1 for the correction"}, "notes": ["Charges from +1 to −1 were calculated, in a supercell of 48 atoms whose images lie 9.7 Å apart. There, at one mean-value k-point, away from Γ, VASP relaxed ten defect structures with PBEsol, and then, with r²SCAN, the best at each charge that the defect held. A relaxation stops, often at its first step in the second functional, once it is predicted to gain under 4 meV more in the first or 8 meV in the second, and that gain is counted. One that runs out of steps may have up to 50 meV left. The size correction (after Kumagai and Oba) uses a static permittivity of 8 to 21 by axis.", "The remaining notes are on the crystal's structure and ground state.", "The gap in r²SCAN is typically 20 to 30% too narrow, by our tests."], "caution": "Some of these results are doubtful; see the notes after them.", "structure": {"cell": {"a": 7.31, "b": 6.42, "c": 12.515, "beta": 106.36}, "sites": [["Ga", "2a", 0, 0.0605, 0], ["Ga", "2a", 0.2491, 0.4251, 0.508], ["Ga", "2a", 0.3703, 0.2469, 0.2424], ["Ga", "2a", 0.5044, 0.0726, 0.0022], ["Sn", "2a", 0.8489, 0.3677, 0.1984], ["S", "2a", 0.0916, 0.0642, 0.1915], ["S", "2a", 0.2163, 0.2435, 0.9294], ["S", "2a", 0.3629, 0.4198, 0.6924], ["S", "2a", 0.4771, 0.2628, 0.4367], ["S", "2a", 0.6029, 0.0608, 0.1935], ["S", "2a", 0.7325, 0.2586, 0.9565], ["S", "2a", 0.9626, 0.2702, 0.4358]], "relaxed_in": "r²SCAN", "starting_structure": "a measured one from the Crystallography Open Database"}, "values": {"host_band_gap_eV": 3.24, "stable_charges": [1, -1], "further_charges_may_be_stable": true, "transition_levels": [{"charges": "+1/-1", "above_valence_band_eV": 1.46, "below_conduction_band_eV": 1.78}], "formation_energy_with_fermi_level_at_valence_band_top_eV": {"+1": -0.32, "0": 1.17, "-1": 2.6}, "formation_energy_with_fermi_level_in_mid_gap_eV": 0.98, "growth_for_these_energies": {"favours_the_defect": "most", "chemical_potentials_from_elements_at_0_K_eV": {"Ga": -0.6, "Sn": -0.24}, "in_equilibrium_with": ["solid Ga₂S₃ from the Materials Project", "solid GaS from the Materials Project"]}, "opposite_growth": {"chemical_potentials_from_elements_at_0_K_eV": {"Ga": -1.38, "Sn": -0.55}, "in_equilibrium_with": ["solid Ga₂Sn₂S₅ from the Materials Project", "solid SnS₂ from the Materials Project"], "adds_to_formation_energy_eV": 0.47}, "capture_of_a_carrier": {"charge_before": 0, "captures": "electron", "zero_phonon_line_eV": 1.81, "relaxation_energy_eV": 1.13, "mean_phonon_energy_meV": 26, "huang_rhys_factor": 43.0, "classical_barrier_to_nonradiative_capture_eV": 0.1, "emission_peak_if_radiative_eV": 0.68, "emission_width_at_300_K_eV": 0.59}}, "ground_state": {"method": "r²SCAN", "program": "our DFT code", "energy_above_hull_meV_per_atom": 0, "magnetic_order": "none"}, "notes_on_the_results": {"notes": ["Aligned by the mean electrostatic potential, HSE06's valence-band top lies 0.30 eV below r²SCAN's, and its conduction-band bottom 0.25 eV above r²SCAN's, whose gap is 2.69 eV with the supercell's settings. These values leave out spin–orbit coupling, which hardly changes the ground state's gap. Unless it is said below, a deep level stays put while those edges move, so its depth changes by that edge's shift.", "The level (+1/−1) takes more than one electron at once, but there the charge 0 lies 0.03 eV higher, so near that a negative U isn't shown.", "At a charge of −1, it has 3 S at 2.71 to 2.93 Å, where Sn had 4 S at 2.65 to 2.99 Å (of which 1 S is now 3.31 Å away). At a charge of +1, it has 4 S at 2.28 to 2.43 Å, where Sn had 4 S at 2.65 to 2.99 Å, and lies 1.3 Å off the site, and one S atom has moved 0.8 Å towards the defect's site.", "At a charge of 0 the defect can capture an electron from the conduction-band bottom, which frees 1.81 eV. The atoms then move, by 7.0 amu^½ Å in mass-weighted distance, and give 1.13 eV to phonons, so the emission peaks at 0.68 eV. Of that relaxation, 0.19 eV is the correction for the cell's size, mostly for the ions' polarisation beyond it. The motion and its forces are only those within the cell. By the forces that set off that motion, the phonons' mean energy is 26 meV, and so the Huang–Rhys factor is 43. That makes the band 0.40 eV wide at half its height in the cold, and 0.59 eV at 300 K. The two states' parabolas cross 0.10 eV up, which is the classical barrier to capture without light. Any error in HSE06's gap passes into these energies. This capture is at the level (0/−1), 1.43 eV above the valence-band top and 1.81 eV below the conduction-band bottom. That isn't among the levels above, since the state at a charge of 0 misses being stable by 0.03 eV where it comes nearest. In that state, with one unpaired electron and 53% of the atoms' spin on one Ga, it has 4 S at 2.37 to 2.96 Å, where Sn had 4 S at 2.65 to 2.99 Å, and lies 0.6 Å off the site. Stiff modes rule the phonons' mean energy, so the Huang–Rhys factor is a lower bound. In our tests in GaN, this method's emission peaks were 0.15 to 0.9 eV too low.", "With the Fermi level less than 0.32 eV above the valence-band top, or less than 0.64 eV below the conduction-band bottom, its energy is below zero, so it would form until it had pushed the Fermi level back.", "Only the nearest neighbours are listed, so longer bonds may be left out. HSE06 often makes so wide a gap too narrow, by a few tenths of an eV or, in the widest, by over 2 eV, so levels may lie further from one edge or both than is given, and one just inside the true gap may be missed. The edges' error also passes into the formation energies of charged states, and of those with a shallow or localised carrier."], "on_the_method": {"known_error": "This sort of defect wasn't checked systematically, but donors' levels deeper than 0.1 eV were 0.4 eV from measured ones on average, and anion vacancies' 0.6 eV; formation energies were 0.5 eV off for Schottky and Frenkel pairs, nearly all in halides, and a like calculation of neutral oxygen vacancies was 0.8 eV off."}}, "run_times": {"this_property": ["Our DFT code, r²SCAN single point (24 atoms, 24 k-points): 23 s on 4 vCPUs (AMD EPYC).", "Our DFT code, HSE06 single point with band energies (24 atoms, 24 k-points, bands at 2 k-points): 3.1 min on 32 vCPUs (AMD EPYC).", "Our DFT code, r²SCAN single point with band energies (24 atoms, 36 k-points, bands at 4 k-points): 13 s on 16 vCPUs (AMD EPYC).", "Our DFT code, r²SCAN DFPT Γ-point phonons, permittivity and Born charges with their ground state (24 atoms, 36 k-points, further k-points of its own for the field's response): 2.8 min on 16 vCPUs (AMD EPYC).", "pydefect, finite-size charge corrections, 11 runs: 2 to 3 s each on 4 vCPUs, summing to 23 s.", "Its runs, timed or not, include those on the perfect crystal, and any on an element, but not those behind its hull of competing phases."]}}